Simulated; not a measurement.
{"formula": "Na2MgB4N4H20", "space_group": "I4_1/a", "property": "point defect", "of": {"defect": "N vacancy"}, "method": {"name": "r²SCAN supercell at one k-point, searched from several starting structures in PBEsol, corrected for its size, and set against HSE06's band edges", "program": "VASP 6.6.1, with our DFT code for the band edges and the permittivity, and pydefect 0.10.1 for the correction", "known_error": "Seven anion vacancies' levels were 0.6 eV from measured ones on average; formation energies were 0.5 eV off for Schottky and Frenkel pairs, nearly all in halides, and a like calculation of neutral oxygen vacancies was 0.8 eV off."}, "notes": ["The remaining notes are on the crystal's structure and ground state.", "The gap in r²SCAN is typically 20 to 30% too narrow, by our tests."], "caution": "Some of these results are doubtful; see the notes after them.", "structure": {"origin_choice": 2, "cell": {"a": 9.368, "c": 12.299}, "sites": [["Na", "8c", 0, 0, 0], ["Mg", "4b", 0, 0.25, 0.625], ["B", "16f", 0.0444, 0.0049, 0.2288], ["N", "16f", 0.1302, 0.3769, 0.7221], ["H", "16f", -0.0115, 0.4081, 0.2992], ["H", "16f", 0.0675, 0.0831, 0.4646], ["H", "16f", 0.0653, 0.0417, 0.8122], ["H", "16f", 0.1126, 0.0684, 0.158], ["H", "16f", 0.1612, 0.0302, 0.5667]], "relaxed_in": "r²SCAN", "starting_structure": "a measured one from the Crystallography Open Database"}, "values": {"stable_charges": null, "transition_levels": null, "formation_energy_with_fermi_level_at_valence_band_top_eV": null, "formation_energy_with_fermi_level_in_mid_gap_eV": null}, "ground_state": {"method": "r²SCAN", "program": "our DFT code", "energy_above_hull_meV_per_atom": 37, "magnetic_order": "none"}, "notes_on_the_results": {"notes": ["The perfect crystal gains by a distortion that a defect or a carrier set off in another calculation, so it is probably unstable at 0 K, and these numbers are for the undistorted form.", "Charges from +3 to −1 were calculated, in a supercell of 124 atoms whose images lie 9.4 Å apart. There, at one mean-value k-point, away from Γ, VASP relaxed nine defect structures with PBEsol, and then, with r²SCAN, the best at each charge that the defect held. A relaxation stops, often at its first step in the second functional, once it is predicted to gain under 4 meV more in the first or 8 meV in the second, and that gain is counted. One that runs out of steps may have up to 50 meV left. The size correction (after Kumagai and Oba) uses a static permittivity taken as 6 to 62 by axis. In our DFT code's perturbation theory with r²SCAN a polar vibration is imaginary, at 47i cm⁻¹, so the crystal has no static permittivity of its own, and that vibration is taken as real and very soft.", "The band edges are HSE06's, by our DFT code, 6.5 eV apart. Aligned by the mean electrostatic potential, HSE06's valence-band top lies 0.61 eV below r²SCAN's, and its conduction-band bottom 0.31 eV above r²SCAN's, whose gap is 5.59 eV with the supercell's settings. Unless it is said below, a deep level stays put while those edges move, so its depth changes by that edge's shift.", "The defect's levels aren't settled, since at a charge of +3, +1 and −1 the whole cell rearranged.", "These further numbers aren't settled. States at a charge of +3, +1 and −1 aren't counted, since the whole cell rearranged. If they are counted, then by r²SCAN's own states, at +3, +1 and −1, (+3/+1) lies 3.01 eV above the valence-band top, and (+1/−1) lies 3.22 eV above the valence-band top. The formation energy in mid-gap is then 1.18 eV, under the conditions of growth that favour the defect most."]}, "run_times": {"this_property": ["Our DFT code, r²SCAN single point (62 atoms, 16 k-points): 14 s on 4 vCPUs (Intel Xeon).", "Our DFT code, HSE06 single point with band energies (62 atoms, 2×2×2 k-mesh, bands at 1 k-point): 69 s on 16 vCPUs (Intel Xeon).", "Our DFT code, r²SCAN single point with band energies (62 atoms, 45 k-points, bands at 4 k-points): 5 s on 16 vCPUs (AMD EPYC).", "Our DFT code, r²SCAN DFPT Γ-point phonons, permittivity and Born charges with their ground state (62 atoms, 16 k-points, further k-points of its own for the field's response): 50 s on 16 vCPUs (AMD EPYC).", "pydefect, finite-size charge corrections, 15 runs: 3 to 5 s each on 4 vCPUs (AMD EPYC), summing to 60 s.", "Its runs, timed or not, include those on the perfect crystal, and any on an element, but not those behind its hull of competing phases."]}}